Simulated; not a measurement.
{"formula": "Y3Os4Ge13", "space_group": "Pm-3n", "property": "Bader charges", "method": {"name": "r²SCAN, with Bader's analysis of the density", "program": "our DFT code", "known_error": "In our tests on over 100 crystals, our DFT code's and VASP's mean charges of an element differed by 0.01 e in the median, and by about 0.3 e at most, in perchlorates, where our DFT code's match a calculation with all the electrons."}, "notes": ["Sites are numbered by element in the order of the structure's list, and are given only where an element's atoms differ by 0.05 e or more.", "A Bader charge is not an oxidation state: in a salt it's usually smaller, and in an alloy it also counts how the atoms share the space.", "Our own script averages the atoms' charges, and gives any maximum of the density on a bond between two like atoms of a non-metal or metalloid to those atoms.", "Electrons between the atoms, as in an electride, count as an atom's unless the density has a maximum there.", "The values leave out spin–orbit coupling."], "structure": {"cell": {"a": 9.03}, "sites": [["Y", "6c", 0.25, 0, 0.5], ["Os", "8e", 0.25, 0.25, 0.25], ["Ge", "2a", 0, 0, 0], ["Ge", "24k", 0, 0.1439, 0.2944]], "relaxed_in": "r²SCAN", "starting_structure": "a calculated one from the Materials Project"}, "values": {"mean_charges_e": {"Y": 1.77, "Os": -1.04, "Ge": -0.09}, "charges_of_unlike_sites_e": {"Ge1": -0.19, "Ge2": -0.08}, "mean_basin_volumes_Å3": {"Y": 15.1, "Os": 20.7, "Ge": 18.5}}, "ground_state": {"method": "r²SCAN", "program": "our DFT code", "energy_above_hull_meV_per_atom": 37, "magnetic_order": "none"}, "run_times": {"this_property": ["Our DFT code, r²SCAN single point with Bader charges (40 atoms, 128 k-points): 1.8 min on 16 vCPUs (Intel Xeon)."]}}